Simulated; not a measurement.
{"title": "Diffusion of Rh through hexagonal VN, by V vacancies", "series": ["Guests in hexagonal VN, on the V site", "Rh in conducting nitrides, on a metal's site"], "method": "Plane-wave PAW DFT in our DFT code, in a neutral periodic cell of the ideal crystal, of fixed size, at 0 K, with no zero-point energy or spin–orbit coupling. The learned potential PET-OMat-S 1.0 proposed starting structures, and gives none of the values. r²SCAN relaxed them with quicker settings: a 2×2×2 k-mesh, a smearing of 0.2 eV, coarser grids, larger cores for a host's late metals, and plane waves that fade out around 390 eV. r²SCAN's energies are single points at those structures, on a 6×6×6 mesh (interpolated from a coarser one) with that cutoff at 510 eV and a search for lower electronic and magnetic states, and are extrapolated from a smearing of 0.1 eV to none. PBEsol, RPBE and optB86b-vdW gave single points on the coarse mesh, with spin only where r²SCAN has moments and with those structures stretched to each one's own lattice, and take r²SCAN's correction for the mesh.", "search": "The potential found 8 forms and tried 42 paths between them. r²SCAN then made 6 relaxations, screened the saddles that could matter by single points, and made 6 climbing-image elastic bands, from bent starts. No saddle's vibrations were calculated. The search allows one vacancy, within 4.8 Å of the guest, and at most one host atom on a wrong site, so it leaves out clusters of vacancies. This is diffusion through the perfect lattice, while in a real film grain boundaries are often much faster.", "definitions": "The migration barrier is the highest saddle of the lowest path found on which the guest can travel without end, over the defect's lowest form. The pair has to travel as a whole, so the vacancy must also get round the guest, or leave it and come back. A binding energy is positive where the two attract. The activation energies are the highest saddle over the lone guest on its site, with and without the cost of making the vacancy, and hold at low temperature while few guests are paired. But where a vacancy costs less than the binding energy, most guests on these sites are paired in equilibrium, so the one with equilibrium vacancies counts from the pair, and equals the migration barrier. Clusters aren't allowed for. A guest that prefers another sort of site has to pay that difference too. A removed host atom goes to a reservoir at either of two limits. Each is where the host meets that pure element (body-centred cubic V; N₂ gas) or, if that comes first, where the other element's vacancies cost nothing. Each method has its own limits, which are named as in r²SCAN. These are outer bounds, which ignore antisites, the host's other compounds and any that the guest would form. A relaxation volume is by how much the defect would swell the crystal at a fixed shape (which the bulk modulus also assumes), and directions are on the conventional cell's three axes.", "known_errors": "Against measurements, the main method's activation energies with equilibrium vacancies, taken at a pure element's chemical potential or midway between the two and not at these records' narrower limits, were 51% off on average (2.25 eV, and at worst 101% too high, for Mo in MoSi₂) for 10 cases in TiC, ZrC, NbC, NiAl, MoSi₂, TiSi₂, CoSi₂ and TiN, and 9 were too high. That misses our mark for the values. The other functionals erred alike. The cell's size and the search's limits explain a part. The rest, which wasn't tested, is probably that real samples are off stoichiometry, and diffuse by clusters of defects or along boundaries. So diffusion in a real film may be many decades faster. The barrier wasn't checked apart from the other terms. In tests, a final mesh 1.6 times as dense moved 9 barriers by 0.01 eV on average (0.4% of their size, and 0.03 eV at most), and 21 vacancies' formation energies by 0.03 eV on average (1.4% of their size, and 0.13 eV at most). Cells of twice the size moved 14 barriers by 0.09 eV on average (3.0% of their size, and 0.39 eV at most), and 12 vacancies' formation energies by 0.07 eV on average (2.3% of their size, and 0.29 eV at most). VASP in our DFT code's place moved 7 barriers by 0.01 eV on average (0.3% of their size, and 0.02 eV at most), and 4 vacancies' formation energies by 0.01 eV on average (0.3% of their size, and 0.02 eV at most). The search can miss a lower path or form. Of 53 routes that a test searched again, twice as hard and with other potentials, 4 ended with a saddle or a resting form over 0.1 eV lower, and 2 with one that much higher, by up to 23% of the barrier. Binding energies are less sure in proportion. The denser mesh moved 7 of them by 0.03 eV on average (9% of their size, and 0.06 eV at most), and the larger cells moved 10 by 0.04 eV (10%, and 0.14 eV at most).", "host": {"name": "hexagonal VN", "structure": "WC type", "space_group": "P-6m2 (187)", "r²SCAN lattice constants, Å": [2.728, 2.728, 2.633], "r²SCAN bulk modulus, GPa": 359, "supercell": "128 sites, at least 10.53 Å from their images", "formation energy, eV per atom": {"r²SCAN": -1.35, "PBEsol": -1.38, "RPBE": -0.97, "optB86b-vdW": -1.37}, "r²SCAN mean Bader charges, e": {"V": 1.49, "N": -1.49}, "r²SCAN chemical potentials, in eV from the pure elements'": {"V-rich": {"V": 0.0, "N": -2.71}, "N-rich": {"V": -2.71, "N": 0.0}}}, "values": {"migration barrier, eV": {"r²SCAN": 2.81, "PBEsol": 3.11, "RPBE": 2.81, "optB86b-vdW": 2.99}, "vacancy's formation energy, eV": {"against pure V": {"r²SCAN": 4.66, "PBEsol": 4.79, "RPBE": 4.03, "optB86b-vdW": 4.69}, "V-rich": {"r²SCAN": 4.66, "PBEsol": 4.79, "RPBE": 4.03, "optB86b-vdW": 4.69}, "N-rich": {"r²SCAN": 1.95, "PBEsol": 2.03, "RPBE": 2.08, "optB86b-vdW": 1.96}}, "activation energy with equilibrium vacancies, eV": {"V-rich": {"r²SCAN": 6.76, "PBEsol": 7.17, "RPBE": 6.15, "optB86b-vdW": 6.97}, "N-rich": {"r²SCAN": 4.05, "PBEsol": 4.42, "RPBE": 4.2, "optB86b-vdW": 4.24}}, "binding energy of the lowest pair, eV": {"r²SCAN": 0.71, "PBEsol": 0.73, "RPBE": 0.7, "optB86b-vdW": 0.71}, "activation energy at a fixed concentration of vacancies, eV": {"r²SCAN": 2.1, "PBEsol": 2.38, "RPBE": 2.12, "optB86b-vdW": 2.28}, "r²SCAN binding energy of a pair 4.72 Å apart, partly with the quicker settings, eV": -0.02, "the path's highest hop that moves the guest": {"in which": "the guest moves 2.38 Å", "its top over the lowest pair, eV": {"r²SCAN": 2.81, "PBEsol": 3.08, "RPBE": 2.74, "optB86b-vdW": 2.94}}, "directions": "That barrier is for travel within the (0 0 1) plane or any equivalent. A vacancy that goes further than 4.8 Å from the guest wasn't tried, and might open more directions at that barrier.", "migration barrier in all three dimensions (an upper bound), eV": {"r²SCAN": 2.83, "PBEsol": 3.11, "RPBE": 2.81, "optB86b-vdW": 2.99}, "agreement": "r²SCAN, PBEsol, RPBE and optB86b-vdW put the migration barrier from 2.81 to 3.11 eV, a spread of 11% of r²SCAN's value."}, "rates": {"about": "Each is log₁₀ of a rate in s⁻¹, as ν exp(−E/kT) with that functional's energy. ν is 4.5 THz, the frequency in a sine-shaped well of the limiting hop's r²SCAN height, length and mass. That leaves out the entropy and the number of equivalent hops, which can add two or more decades, and an error of 0.1 eV is 0.75 decades at 400 °C.", "one pair's passages over the highest saddle": {"100 °C": {"r²SCAN": -25.3, "PBEsol": -29.3, "RPBE": -25.4, "optB86b-vdW": -27.7}, "400 °C": {"r²SCAN": -8.4, "PBEsol": -10.6, "RPBE": -8.4, "optB86b-vdW": -9.7}, "800 °C": {"r²SCAN": -0.6, "PBEsol": -2.0, "RPBE": -0.6, "optB86b-vdW": -1.4}}}, "the lowest form, in r²SCAN": {"form": "The guest is on a site of V, 0.28 Å from its centre. Empty site: V (2.4 Å from the guest).", "guest's nearest atoms' distances, Å": {"N": [2.02, 2.03, 2.03, 2.34, 2.37, 2.37]}, "guest's Bader charge, e": 0.56, "guest's Bader volume, Å³": 12.9, "guest's moment, μB": 0.0, "relaxation volume, Å³": 1.4, "atoms around the guest (x y z from it, Å)": "N 1.50 -0.87 1.03; N -0.01 1.75 1.03; N -1.52 -0.87 1.03; N 1.43 -0.83 -1.66; N -0.01 1.68 -1.67; N -1.46 -0.83 -1.67; V 2.72 -0.02 -0.28; V 1.37 -2.35 -0.28; V 1.33 2.38 -0.28; V -1.40 -2.34 -0.28; V -1.36 2.38 -0.28; V -2.74 -0.02 -0.28; V -0.01 0.01 -2.87; N 2.71 1.58 1.05; N -0.01 -3.14 1.05; N -2.73 1.58 1.05"}, "the highest saddle, in r²SCAN": {"on a hop in which": "the guest moves 2.38 Å", "guest's nearest atoms' distances, Å": {"N": [1.86, 1.86], "V": [2.34]}, "guest's Bader charge, e": 0.77, "guest's Bader volume, Å³": 13.2, "guest's moment, μB": 0.53, "relaxation volume, Å³": 4.6, "atoms around the guest (x y z from it, Å)": "N -0.94 0.54 -1.51; N -0.94 0.54 1.52; V 2.03 -1.17 0.00; N 0.64 -1.91 1.36; N 0.64 -1.91 -1.36; N 1.97 0.40 1.36; N 1.97 0.40 -1.36; V -2.27 1.31 0.00; V 0.54 1.28 -2.58; V -0.84 -1.10 -2.58; V 0.54 1.28 2.58; V -0.84 -1.10 2.58; N 0.53 2.92 -1.38; N -2.26 -1.92 -1.38; N 0.53 2.92 1.38; N -2.26 -1.92 1.38; V 1.93 -1.12 -2.64; V 1.93 -1.12 2.64; V 0.56 -3.43 0.00; V 3.25 1.23 0.00"}, "path": {"about": "Energies here are r²SCAN's with the quicker settings, over form A, which is the lowest with the final ones. These hops can be repeated without end, and each round advances the guest by 2.36 Å along [1 -1 0] on average.", "forms": {"A": {"energy, eV": 0.0, "form": "The guest is on a site of V, 0.28 Å from its centre. Empty site: V (2.4 Å from the guest)."}, "B": {"energy, eV": 0.39, "form": "The guest is on a site of V, 0.18 Å from its centre. Empty site: V (2.6 Å from the guest)."}}, "hops": [{"from": "B", "to": "B", "in which": "an atom of V moves 2.7 Å", "top, eV": 2.8}, {"from": "B", "to": "B", "in which": "an atom of V moves 2.64 Å", "top, eV": 2.48}, {"from": "B", "to": "B", "in which": "the guest moves 2.38 Å", "top, eV": 2.8}]}, "run_times": ["r²SCAN relaxation of the perfect supercell, in our DFT code (128 atoms): 50 s on 16 vCPUs (AMD EPYC).", "r²SCAN single points at the full cutoff, on the fine mesh with a search for lower electronic states, and on the coarse mesh, in our DFT code, 2 runs (127 to 128 atoms): 379 to 614 s each on 32 vCPUs (AMD EPYC).", "single points in PBEsol, RPBE, optB86b-vdW, in our DFT code, 2 runs (127 to 128 atoms): 97 to 128 s each on 8 vCPUs (AMD EPYC).", "relaxations of a reference crystal or molecule in each functional, in our DFT code, 8 runs (1 to 2 atoms): 7 to 26 s each on 8 vCPUs (AMD EPYC).", "a search for forms and paths with the learned potential PET-OMat-S 1.0, which only proposes structures (127 atoms): 406 s on 8 vCPUs (Intel Xeon).", "a stretch of the search for the lowest path, which is many r²SCAN relaxations and elastic bands, in our DFT code (127 atoms): 527 s on one H100.", "r²SCAN single points at the full cutoff, on the fine mesh with a search for lower electronic states, and on the coarse mesh, in our DFT code, 5 runs (127 to 128 atoms): 45 to 119 s each on one H100.", "single points in PBEsol, RPBE, optB86b-vdW, in our DFT code, 2 runs (127 to 128 atoms): 11 to 161 s each on one H100.", "a search for single sites' forms with the learned potential PET-OMat-S 1.0, which only proposes structures, 2 runs (127 to 128 atoms): 81 to 734 s each on 4 vCPUs (AMD EPYC, Intel Xeon).", "r²SCAN relaxations of one site, in our DFT code, 2 runs (127 to 128 atoms): 66 to 213 s each on 8 vCPUs (AMD EPYC, AMD EPYC 9755)."]}